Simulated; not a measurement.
{"series": "Ions by the loss of Cl from ReOClₙ, in the gas", "what_changes": "the number of Cl ligands, n", "about": "These values are gathered from the members' own records, and the series may have further members that aren't given here. A pair of members is compared in the methods that have both. The methods disagree on it if two put it in opposite orders, each by more than any stated margin, and it's otherwise too close to tell if one is within that margin. Signs are counted likewise. A percentage is null where the mean size is within the margin. Agreement between methods doesn't show that they're right.", "quantities": [{"quantity": "the threshold at 0 K of dissociative attachment, with the electron on what is lost, in eV", "methods_and_checks": ["A threshold is the least energy that an electron has to bring for the parts at rest, with no barrier or resonance calculated, and a negative one means that the step gives out energy. Single points in PySCF, in a triple-zeta basis with diffuse functions (quadruple zeta for CCSD(T)), on ωB97X-D3(BJ) structures, with a shared spin–orbit shift and, unless the value is vertical, zero-point energy. A member may never have been made. Each ion has the lowest form that any start reached. Other isomers weren't searched for, and may lie lower. Thresholds of attachment aren't checked against measurements."], "members": [{"member": "e⁻ + ReOCl → ReO + Cl⁻", "note": "The methods disagree on the spin of ReO: the doublet is lower in r²SCAN-D4, by up to 0.04 eV. The relaxed ReO is taken as the quartet in every method. The methods disagree on the spin of ReO: the sextet is lower in PBE0-D3(BJ) and r²SCAN-D4, by up to 0.15 eV. The relaxed ReO is taken as the quartet in every method. Its own record has more doubts."}, {"member": "e⁻ + ReOCl2 → ReOCl + Cl⁻", "ωB97M-V": 0.72, "PBE0-D3(BJ)": 0.81, "r²SCAN-D4": 0.85, "B2GP-PLYP-D3(BJ)": 0.88, "CCSD(T)": 0.73}, {"member": "e⁻ + ReOCl3 → ReOCl2 + Cl⁻", "ωB97M-V": -0.56, "PBE0-D3(BJ)": -0.3, "r²SCAN-D4": -0.24, "B2GP-PLYP-D3(BJ)": -0.4, "CCSD(T)": -0.55}]}, {"quantity": "the threshold at 0 K of dissociative ionisation, in eV", "methods_and_checks": ["A threshold is the least energy that an electron has to bring for the parts at rest, with no barrier or resonance calculated, and a negative one means that the step gives out energy. Single points in PySCF, in a triple-zeta basis with diffuse functions (quadruple zeta for CCSD(T)), on ωB97X-D3(BJ) structures, with a shared spin–orbit shift and, unless the value is vertical, zero-point energy. A member may never have been made. Each ion has the lowest form that any start reached. Other isomers weren't searched for, and may lie lower. The check that follows covers only the members that are marked as within it. On 16 measured thresholds of dissociative ionisation (of halomethanes, three hydrides and three carbonyls), ωB97M-V is off by a mean of 0.25 eV (2.1%), which passes the limit of 3% that was set beforehand, as do its trends."], "members": [{"member": "e⁻ + ReOCl → ReO⁺ + Cl + 2 e⁻", "note": "The methods disagree on the spin of ReO⁺: the triplet is lower in B2GP-PLYP-D3(BJ), by up to 0.37 eV. The relaxed ReO⁺ is taken as the quintet in every method. The methods disagree on the spin of ReO⁺: the singlet is lower in B2GP-PLYP-D3(BJ), by up to 0.14 eV. The relaxed ReO⁺ is taken as the quintet in every method.", "ωB97M-V": 13.35, "PBE0-D3(BJ)": 13.16, "r²SCAN-D4": 13.31, "B2GP-PLYP-D3(BJ)": 13.58, "CCSD(T)": 13.13}, {"member": "e⁻ + ReOCl2 → ReOCl⁺ + Cl + 2 e⁻", "ωB97M-V": 13.4, "PBE0-D3(BJ)": 13.23, "r²SCAN-D4": 13.27, "B2GP-PLYP-D3(BJ)": 13.44, "CCSD(T)": 13.22}, {"member": "e⁻ + ReOCl3 → ReOCl2⁺ + Cl + 2 e⁻", "note": "The methods disagree on the spin of ReOCl2⁺: the singlet is lower in B2GP-PLYP-D3(BJ), by up to 0.06 eV. The relaxed ReOCl2⁺ is taken as the triplet in every method.", "ωB97M-V": 12.2, "PBE0-D3(BJ)": 12.17, "r²SCAN-D4": 12.17, "B2GP-PLYP-D3(BJ)": 12.21, "CCSD(T)": 12.07}], "agreement": {"margin": 0.05, "all methods": {"on_each_member's_sign": {"agree": 3, "disagree": 0}, "on_each_pair's_order": {"agree": 2}}, "PBE0-D3(BJ) against ωB97M-V": {"on_each_member's_sign": {"agree": 3, "disagree": 0}, "on_each_pair's_order": {"agree": 2, "disagree": 0}, "mean_difference": -0.13, "mean_absolute_difference_in_changes_between_members_as_percent_of_their_mean_size": 13.3}, "r²SCAN-D4 against ωB97M-V": {"on_each_member's_sign": {"agree": 3, "disagree": 0}, "on_each_pair's_order": {"agree": 2, "disagree": 0}, "mean_difference": -0.0667, "mean_absolute_difference_as_percent_of_the_mean_size": 0.5, "mean_absolute_difference_in_changes_between_members_as_percent_of_their_mean_size": 8.3}, "B2GP-PLYP-D3(BJ) against ωB97M-V": {"on_each_member's_sign": {"agree": 3, "disagree": 0}, "on_each_pair's_order": {"agree": 2, "disagree": 0}, "mean_difference": 0.0933, "mean_absolute_difference_as_percent_of_the_mean_size": 0.7, "mean_absolute_difference_in_changes_between_members_as_percent_of_their_mean_size": 18.3}, "CCSD(T) against ωB97M-V": {"on_each_member's_sign": {"agree": 3, "disagree": 0}, "on_each_pair's_order": {"agree": 2, "disagree": 0}, "mean_difference": -0.177, "mean_absolute_difference_as_percent_of_the_mean_size": 1.4, "mean_absolute_difference_in_changes_between_members_as_percent_of_their_mean_size": 7.5}}}, {"quantity": "the threshold at 0 K of dissociative attachment, with the electron on what remains, in eV", "methods_and_checks": ["A threshold is the least energy that an electron has to bring for the parts at rest, with no barrier or resonance calculated, and a negative one means that the step gives out energy. Single points in PySCF, in a triple-zeta basis with diffuse functions (quadruple zeta for CCSD(T)), on ωB97X-D3(BJ) structures, with a shared spin–orbit shift and, unless the value is vertical, zero-point energy. A member may never have been made. Each ion has the lowest form that any start reached. Other isomers weren't searched for, and may lie lower. Thresholds of attachment aren't checked against measurements."], "members": [{"member": "e⁻ + ReOCl → ReO⁻ + Cl", "ωB97M-V": 3.12, "PBE0-D3(BJ)": 3.26, "r²SCAN-D4": 3.47, "B2GP-PLYP-D3(BJ)": 3.34, "CCSD(T)": 3.1}, {"member": "e⁻ + ReOCl2 → ReOCl⁻ + Cl", "ωB97M-V": 2.17, "PBE0-D3(BJ)": 2.34, "r²SCAN-D4": 2.49, "B2GP-PLYP-D3(BJ)": 2.25, "CCSD(T)": 2.04}, {"member": "e⁻ + ReOCl3 → ReOCl2⁻ + Cl", "ωB97M-V": 1.05, "PBE0-D3(BJ)": 1.37, "r²SCAN-D4": 1.61, "B2GP-PLYP-D3(BJ)": 1.2, "CCSD(T)": 0.95}], "agreement": {"margin": 0.05, "all methods": {"on_each_member's_sign": {"agree": 3, "disagree": 0}, "on_each_pair's_order": {"agree": 3, "disagree": 0}}, "PBE0-D3(BJ) against ωB97M-V": {"on_each_member's_sign": {"agree": 3, "disagree": 0}, "on_each_pair's_order": {"agree": 3, "disagree": 0}, "mean_difference": 0.21, "mean_absolute_difference_as_percent_of_the_mean_size": 9.9, "mean_absolute_difference_in_changes_between_members_as_percent_of_their_mean_size": 8.7}, "r²SCAN-D4 against ωB97M-V": {"on_each_member's_sign": {"agree": 3, "disagree": 0}, "on_each_pair's_order": {"agree": 3, "disagree": 0}, "mean_difference": 0.41, "mean_absolute_difference_as_percent_of_the_mean_size": 19.4, "mean_absolute_difference_in_changes_between_members_as_percent_of_their_mean_size": 11.6}, "B2GP-PLYP-D3(BJ) against ωB97M-V": {"on_each_member's_sign": {"agree": 3, "disagree": 0}, "on_each_pair's_order": {"agree": 3, "disagree": 0}, "mean_difference": 0.15, "mean_absolute_difference_as_percent_of_the_mean_size": 7.1, "mean_absolute_difference_in_changes_between_members_as_percent_of_their_mean_size": 6.8}, "CCSD(T) against ωB97M-V": {"on_each_member's_sign": {"agree": 3, "disagree": 0}, "on_each_pair's_order": {"agree": 3, "disagree": 0}, "mean_difference": -0.0833, "mean_absolute_difference_as_percent_of_the_mean_size": 3.9, "mean_absolute_difference_in_changes_between_members_as_percent_of_their_mean_size": 5.3}}}]}